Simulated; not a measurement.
{"formula": "ZnS", "space_group": "F-43m", "property": "a dopant's or impurity's charge states, levels and formation energy", "of": {"defect": "Ta on Zn's site"}, "series": ["Guests on Zn's site in ZnS (F-43m)", "Ta on Zn's site in different crystals"], "results": {"r²SCAN": {"method": {"name": "r²SCAN supercell at one k-point, searched from several starting structures in PBEsol, corrected for its size, and set against HSE06's band edges, with the energies of the states that are stable or nearly so from a larger supercell of 128 atoms", "program": "VASP 6.6.1 for the supercells and the alignment of the band edges, and our DFT code for the host's permittivities, gap in HSE06 and competing phases, with our own scripts for the search, the relaxations and the size correction", "known_error": "As it's run here, against 33 measured levels of 4d and 5d metals on a site (21 in Si or Ge), this method was 0.18 eV off on average, or 14% of the gap (35% at worst), and mostly too high, where guessing mid-gap is 26% off. Any that it didn't find in the gap (5) count as at its edge. That passed our mark. The tests of the method as it's run here weren't blind: the calculation, and our rules for which values count, were refined after results on those cases had been seen, though nothing was fitted to them. Formation energies were checked only for 8 interstitial 3d metals in Si, and were 0.43 eV (16%) from measured ones on average, and mostly too low.", "formation_energies": "They are VASP's, all lowered by 0.02 eV, which is our DFT code's difference from it on single points at a charge of +1, each with its own elements. That is because VASP's PAW files here are lighter."}, "values": {"host_band_gap_in_HSE06_eV": 3.38, "stable_charges": [3, 2, 1, 0], "transition_levels": [{"charges": "+3/+2", "above_valence_band_eV": 0.74, "below_conduction_band_eV": 2.64}, {"charges": "+2/+1", "above_valence_band_eV": 1.24, "below_conduction_band_eV": 2.14}, {"charges": "+1/0", "above_valence_band_eV": 2.98, "below_conduction_band_eV": 0.39}], "formation_energy_with_fermi_level_at_valence_band_top_eV": {"+3": -1.49, "+2": -0.75, "+1": 0.49, "0": 3.48, "-1": 6.89, "-2": 10.62, "-3": 14.54}, "formation_energy_with_fermi_level_in_mid_gap_eV": 2.18, "growth_for_these_energies": {"favours_the_defect": "most", "chemical_potentials_from_elements_at_0_K_eV": {"Ta": -0.25, "Zn": -0.12}, "in_equilibrium_with": ["solid TaZn₂ from the Materials Project", "solid Ta₅S₈ (structure by analogy)"]}, "unpaired_electrons": {"+3": 0, "+2": 1, "+1": 2, "0": 3}, "capture_of_a_carrier": {"charge_before": 2, "captures": "electron", "zero_phonon_line_eV": 2.14, "relaxation_energy_eV": 0.34, "mean_phonon_energy_meV": 35, "huang_rhys_factor": 9.6, "classical_barrier_to_nonradiative_capture_eV": 2.38, "emission_peak_if_radiative_eV": 1.8, "emission_width_at_300_K_eV": 0.33}}, "bader_charges": {"method": "Bader's partition of r²SCAN's density in our DFT code, on VASP's structures and spins, in units of e. They are usually much smaller than formal charges.", "by_the_cell's_charge": {"+3": {"guest": 2.16, "atom_that_it_replaces": 0.97, "nearest_neighbours": [{"element": "S", "count": 4, "mean_charge": -0.92, "in_the_perfect_crystal": -0.97}]}, "+2": {"guest": 1.95, "atom_that_it_replaces": 0.97, "nearest_neighbours": [{"element": "S", "count": 4, "mean_charge": -0.97, "in_the_perfect_crystal": -0.97}]}, "+1": {"guest": 1.69, "atom_that_it_replaces": 0.97, "nearest_neighbours": [{"element": "S", "count": 4, "mean_charge": -1.01, "in_the_perfect_crystal": -0.97}]}, "0": {"guest": 1.4, "atom_that_it_replaces": 0.97, "nearest_neighbours": [{"element": "S", "count": 4, "mean_charge": -1.05, "in_the_perfect_crystal": -0.97}]}}}, "second_code": {"method": "Our DFT code repeated the stable states in r²SCAN as single points on VASP's structures and spins, with its own PAW files and its own energies of the elements. It then searched each for a lower electronic state, with the spin free and the atoms held. The structures, the band edges, any change in a larger supercell and any hydrogen-like estimate are taken from the first calculation, so those aren't checked.", "levels_above_valence_band": {"(+3/+2)": {"VASP_eV": 0.74, "dft_eV": 0.75, "difference_as_percent_of_the_gap": 0.3}, "(+2/+1)": {"VASP_eV": 1.24, "dft_eV": 1.25, "difference_as_percent_of_the_gap": 0.2}, "(+1/0)": {"VASP_eV": 2.98, "dft_eV": 2.99, "difference_as_percent_of_the_gap": 0.2}}, "formation_energy_from_the_elements_in_mid_gap": {"VASP_eV": 2.06, "dft_eV": 2.04, "difference_as_percent": -0.9}, "search_by_charge": {"+3": "It found no state more than 0.05 eV lower.", "+2": "It found no state more than 0.05 eV lower.", "+1": "It found no state more than 0.05 eV lower.", "0": "It found no state more than 0.05 eV lower."}}, "g0w0": {"method": "Our DFT code ran G₀W₀ from r²SCAN, without spin–orbit coupling, on the host's own cell, with a k-mesh of 4×4×4, and on the defect's closed shells, with the supercell's 54 sites and one k-point. A closed shell's quasiparticle gives the level with the atoms held, and our own code corrects that for the cell's size, taking its charge as a point. VASP's energy of the relaxation that follows is added where an electron leaves, and subtracted where one arrives. A level that takes several electrons at once is the mean of its steps. These levels weren't converged in the cell's size or checked against measurements, and a d or f level can depend strongly on the functional from which G₀W₀ starts.", "host's_gap_eV": 3.76, "levels": {"(+3/+2)": {"r²SCAN's_level_as_percent_of_HSE06's_gap": 22, "G₀W₀'s_level_above_its_valence_band_eV": 1.02, "as_percent_of_its_gap": 27, "steps": [{"from_charge": 3, "to_charge": 2, "G₀W₀'s_level_with_the_atoms_held_eV": 1.31, "r²SCAN's_relaxation_energy_eV": 0.33, "change_in_a_larger_supercell_eV": 0.04}]}}}}, "HSE06": {"method": {"name": "HSE06 supercell at one k-point, with the atoms relaxed from where r²SCAN left them after a search in PBEsol, and also from where the other hybrid did, and corrected for its size, with r²SCAN's changes of energy in a larger supercell of 128 atoms", "program": "Our DFT code, after the semilocal runs in VASP 6.6.1, with our own scripts for the search, the relaxations and the size correction", "known_error": "As it's run here, against 33 measured levels of 4d and 5d metals on a site (21 in Si or Ge), this method was 0.12 eV off on average, or 10% of the gap (32% at worst), and mostly too high, where guessing mid-gap is 26% off. Any that it didn't find in the gap (6) count as at its edge. That passed our mark. The tests of the method as it's run here weren't blind: the calculation, and our rules for which values count, were refined after results on those cases had been seen, though nothing was fitted to them."}, "values": {"host_band_gap_eV": 3.38, "stable_charges": [3, 2, 1, 0], "transition_levels": [{"charges": "+3/+2", "above_valence_band_eV": 0.67, "below_conduction_band_eV": 2.7}, {"charges": "+2/+1", "above_valence_band_eV": 1.22, "below_conduction_band_eV": 2.16}, {"charges": "+1/0", "above_valence_band_eV": 2.95, "below_conduction_band_eV": 0.43}], "capture_of_a_carrier": {"charge_before": 2, "captures": "electron", "zero_phonon_line_eV": 2.16, "relaxation_energy_eV": 0.35, "mean_phonon_energy_meV": 35, "huang_rhys_factor": 9.9, "classical_barrier_to_nonradiative_capture_eV": 2.37, "emission_peak_if_radiative_eV": 1.81, "emission_width_at_300_K_eV": 0.34}}}, "DD-RSH-CAM": {"method": {"name": "DD-RSH-CAM supercell at one k-point, with the atoms relaxed from where r²SCAN left them after a search in PBEsol, and corrected for its size, with r²SCAN's changes of energy in a larger supercell of 128 atoms", "program": "Our DFT code, after the semilocal runs in VASP 6.6.1, with our own scripts for the search, the relaxations and the size correction", "known_error": "As it's run here, against 31 measured levels of 4d and 5d metals on a site (21 in Si or Ge), this method was 0.17 eV off on average, or 13% of the gap (32% at worst), and mostly too high, where guessing mid-gap is 25% off. Any that it didn't find in the gap (6) count as at its edge. That passed our mark. It gave no value for 2 more. The tests of the method as it's run here weren't blind: the calculation, and our rules for which values count, were refined after results on those cases had been seen, though nothing was fitted to them."}, "values": {"host_band_gap_eV": 4.09, "stable_charges": [3, 2, 1, 0], "transition_levels": [{"charges": "+3/+2", "above_valence_band_eV": 0.96, "below_conduction_band_eV": 3.13}, {"charges": "+2/+1", "above_valence_band_eV": 1.57, "below_conduction_band_eV": 2.53}, {"charges": "+1/0", "above_valence_band_eV": 3.39, "below_conduction_band_eV": 0.71}], "capture_of_a_carrier": {"charge_before": 2, "captures": "electron", "zero_phonon_line_eV": 2.53, "relaxation_energy_eV": 0.37, "mean_phonon_energy_meV": 37, "huang_rhys_factor": 9.9, "classical_barrier_to_nonradiative_capture_eV": 3.17, "emission_peak_if_radiative_eV": 2.16, "emission_width_at_300_K_eV": 0.35}}}}, "agreement": "The functionals r²SCAN, HSE06 and DD-RSH-CAM agree that this defect can turn positive (a donor level), and that it is stable at a charge of +3, +2, +1 and 0. A level counts here however deep it is, and needn't dope the crystal. Of the levels that can be compared, (+1/0) differs most: r²SCAN, HSE06 and DD-RSH-CAM put it 88%, 87% and 83% of the way up their gaps, and differ by 5% of the gap. These results aren't independent: the hybrids start from r²SCAN's structures and spins, or from each other's, and try no other charge, and r²SCAN takes HSE06's band edges.", "formation_energy_from_the_elements_in_mid_gap": {"about": "The guest comes from its element at 0 K, and any atom that it replaces returns to its own, so no compound limits their chemical potentials. The Fermi level is in the middle of HSE06's gap, and each method has its own lowest charge there. The elements have r²SCAN's structures and magnetic orders in each method, but for weak moments and moves worth under 0.05 eV, and any change that r²SCAN found in a larger supercell is added in each. Unless it's noted otherwise, the r²SCAN and rev-vdW-DF2 values are VASP's, shifted by our DFT code's difference from it on single points in r²SCAN. The HSE06 value comes from the same code and supercells as its levels, with no dispersion forces. The rev-vdW-DF2 value comes from single points in VASP on r²SCAN's structures and spins, at each charge within 0.5 eV of the lowest in r²SCAN. HSE06's and rev-vdW-DF2's formation energies haven't been checked against measurements. HSE06's value rests on elemental Ta, and a hybrid is poorly suited to a metal with partly filled d bands.", "r²SCAN": {"program": "VASP, shifted towards our DFT code", "charge": 1, "energy_eV": 2.04}, "HSE06": {"program": "our DFT code", "charge": 1, "energy_eV": 2.12, "by_charge_with_fermi_level_at_valence_band_top_eV": {"+3": -1.46, "+2": -0.79, "+1": 0.43, "0": 3.38}}, "rev-vdW-DF2": {"program": "VASP, shifted towards our DFT code", "charge": 1, "energy_eV": 2.4}, "agreement": {"on_the_sign": "they agree", "spread_eV": 0.36, "spread_as_percent_of_the_mean_size": 16}}, "explaining_quantities": {"about": "These are for the first supercell, and the charges that came out stable, except those whose energy is only an estimate. Each functional relaxes from the last one's structure, and stops once it's predicted to gain under 8 meV more (16 in r²SCAN, after its first step), so distances may be a few hundredths of an Å off its own minimum, or still the last one's. One k-point can split bonds that should be equal, by as much as 6% for a soft centre in a narrow gap, and so a splitting of that size doesn't show a real distortion. A guest's move off its site may be false too. Orbitals are Kohn–Sham ones at the supercell's one k-point, which misses the band edges, and count from that functional's own valence-band top with no correction for the cell's charge, so they aren't transition levels. The nearest atoms needn't all be bonded.", "host_band_edges_on_r²SCAN's_structure_with_the_mean_potentials_aligned": {"r²SCAN": {"valence_band_top_eV": 0.0, "conduction_band_bottom_eV": 2.7}, "HSE06": {"valence_band_top_eV": -0.45, "conduction_band_bottom_eV": 2.92}}, "host_static_permittivity_in_r²SCAN_principal_values": [8.5, 8.5, 8.5], "r²SCAN": {"moments_and_shares": "within VASP's atomic spheres", "nearest_atoms_of_the_replaced_atom_Å": {"S": [2.33, 2.33, 2.34, 2.34]}, "by_charge": {"+3": {"no_atom_moved_in_this_functional": true, "nearest_atoms_Å": {"S": [2.29, 2.3, 2.31, 2.31]}, "guest_off_its_site_Å": 0.07, "largest_move_of_a_host_atom_Å": 0.19, "the_cell's_moment_μB": 0, "highest_filled_orbital": {"eV": -0.24, "percent_on_the_guest": 1}, "lowest_empty_orbital": {"eV": 1.31, "percent_on_the_guest": 72}}, "+2": {"no_atom_moved_in_this_functional": true, "nearest_atoms_Å": {"S": [2.34, 2.34, 2.34, 2.34]}, "guest_off_its_site_Å": 0.06, "largest_move_of_a_host_atom_Å": 0.12, "the_cell's_moment_μB": 1, "moment_on_the_guest_μB": 0.65, "highest_filled_orbital": {"eV": 1.02, "percent_on_the_guest": 71}, "lowest_empty_orbital": {"eV": 1.46, "percent_on_the_guest": 73}}, "+1": {"nearest_atoms_Å": {"S": [2.39, 2.39, 2.39, 2.4]}, "guest_off_its_site_Å": 0.03, "largest_move_of_a_host_atom_Å": 0.07, "the_cell's_moment_μB": 2, "moment_on_the_guest_μB": 1.25, "highest_filled_orbital": {"eV": 1.34, "percent_on_the_guest": 74}, "lowest_empty_orbital": {"eV": 2.83, "percent_on_the_guest": 66}}, "0": {"nearest_atoms_Å": {"S": [2.38, 2.47, 2.47, 2.48]}, "guest_off_its_site_Å": 0.32, "largest_move_of_a_host_atom_Å": 0.38, "the_cell's_moment_μB": 3, "moment_on_the_guest_μB": 1.65, "highest_filled_orbital": {"eV": 2.42, "percent_on_the_guest": 65}, "lowest_empty_orbital": {"eV": 3.27, "percent_on_the_guest": 63}}}}, "HSE06": {"moments_and_shares": "Hirshfeld's and Voronoi's, in our DFT code", "nearest_atoms_of_the_replaced_atom_Å": {"S": [2.33, 2.33, 2.34, 2.34]}, "by_charge": {"+3": {"nearest_atoms_Å": {"S": [2.28, 2.29, 2.3, 2.3]}, "guest_off_its_site_Å": 0.05, "largest_move_of_a_host_atom_Å": 0.18, "the_cell's_moment_μB": 0, "highest_filled_orbital": {"eV": -0.27, "percent_on_the_guest": 1}, "lowest_empty_orbital": {"eV": 2.06, "percent_on_the_guest": 52}}, "+2": {"no_atom_moved_in_this_functional": true, "nearest_atoms_Å": {"S": [2.34, 2.34, 2.34, 2.34]}, "guest_off_its_site_Å": 0.06, "largest_move_of_a_host_atom_Å": 0.12, "the_cell's_moment_μB": 1, "moment_on_the_guest_μB": 0.72, "highest_filled_orbital": {"eV": 0.99, "percent_on_the_guest": 54}, "lowest_empty_orbital": {"eV": 2.24, "percent_on_the_guest": 55}}, "+1": {"no_atom_moved_in_this_functional": true, "nearest_atoms_Å": {"S": [2.39, 2.39, 2.39, 2.4]}, "guest_off_its_site_Å": 0.03, "largest_move_of_a_host_atom_Å": 0.07, "the_cell's_moment_μB": 2, "moment_on_the_guest_μB": 1.44, "highest_filled_orbital": {"eV": 1.41, "percent_on_the_guest": 58}, "lowest_empty_orbital": {"eV": 3.54, "percent_on_the_guest": 44}}, "0": {"nearest_atoms_Å": {"S": [2.36, 2.46, 2.46, 2.46]}, "guest_off_its_site_Å": 0.36, "largest_move_of_a_host_atom_Å": 0.39, "the_cell's_moment_μB": 3, "moment_on_the_guest_μB": 2.0, "highest_filled_orbital": {"eV": 2.53, "percent_on_the_guest": 48}, "lowest_empty_orbital": {"eV": 3.98, "percent_on_the_guest": 40}}}}, "DD-RSH-CAM": {"moments_and_shares": "Hirshfeld's and Voronoi's, in our DFT code", "nearest_atoms_of_the_replaced_atom_Å": {"S": [2.33, 2.33, 2.34, 2.34]}, "by_charge": {"+3": {"nearest_atoms_Å": {"S": [2.28, 2.28, 2.29, 2.29]}, "guest_off_its_site_Å": 0.05, "largest_move_of_a_host_atom_Å": 0.18, "the_cell's_moment_μB": 0, "highest_filled_orbital": {"eV": -0.28, "percent_on_the_guest": 0}, "lowest_empty_orbital": {"eV": 2.68, "percent_on_the_guest": 52}}, "+2": {"nearest_atoms_Å": {"S": [2.34, 2.34, 2.34, 2.34]}, "guest_off_its_site_Å": 0.05, "largest_move_of_a_host_atom_Å": 0.13, "the_cell's_moment_μB": 1, "moment_on_the_guest_μB": 0.73, "highest_filled_orbital": {"eV": 0.99, "percent_on_the_guest": 53}, "lowest_empty_orbital": {"eV": 2.92, "percent_on_the_guest": 55}}, "+1": {"nearest_atoms_Å": {"S": [2.37, 2.37, 2.37, 2.37]}, "guest_off_its_site_Å": 0.03, "largest_move_of_a_host_atom_Å": 0.06, "the_cell's_moment_μB": 2, "moment_on_the_guest_μB": 1.44, "highest_filled_orbital": {"eV": 1.45, "percent_on_the_guest": 57}, "lowest_empty_orbital": {"eV": 4.25, "percent_on_the_guest": 41}}, "0": {"nearest_atoms_Å": {"S": [2.36, 2.45, 2.45, 2.46]}, "guest_off_its_site_Å": 0.38, "largest_move_of_a_host_atom_Å": 0.41, "the_cell's_moment_μB": 3, "moment_on_the_guest_μB": 2.03, "highest_filled_orbital": {"eV": 2.69, "percent_on_the_guest": 48}, "lowest_empty_orbital": {"eV": 4.7, "percent_on_the_guest": 39}}}}}, "structure": {"host": {"relaxed_in": "r²SCAN", "relaxed_by": "our DFT code", "cell": {"a": 5.39}, "sites": [["Zn", "4a", 0, 0, 0], ["S", "4c", 0.25, 0.25, 0.25]], "starting_structure": "a measured one from the Crystallography Open Database"}, "defect_in_r²SCAN": {"supercell_vectors_Å": [[-8.085, 0.0, 8.085], [0.0, 8.085, 8.085], [-8.085, 8.085, 0.0]], "the_16_nearest_atoms_from_the_guest_by_charge_Å": {"+3": [["S", -1.3, 1.37, -1.3], ["S", 1.3, 1.38, 1.29], ["S", 1.35, -1.28, -1.37], ["S", -1.37, -1.28, 1.34], ["Zn", 2.77, -2.72, 0.09], ["Zn", 0.09, -2.72, 2.78], ["Zn", -2.79, -2.72, -0.11], ["Zn", -0.11, -2.72, -2.8], ["Zn", 2.77, -0.03, 2.77], ["Zn", -2.8, 0.17, 2.78], ["Zn", 2.78, 0.17, -2.8], ["Zn", -2.8, -0.04, -2.8], ["Zn", 2.78, 2.86, -0.12], ["Zn", -0.12, 2.86, 2.78], ["Zn", 0.1, 2.85, -2.79], ["Zn", -2.81, 2.86, 0.11]], "+2": [["S", 1.39, -1.32, -1.34], ["S", -1.41, -1.31, 1.33], ["S", 1.34, 1.4, 1.31], ["S", -1.35, 1.39, -1.31], ["Zn", 0.05, -2.7, 2.75], ["Zn", -0.07, -2.7, -2.76], ["Zn", 2.76, -2.71, 0.06], ["Zn", -2.77, -2.71, -0.08], ["Zn", 2.75, 0.0, 2.75], ["Zn", 2.75, 0.12, -2.76], ["Zn", -2.77, 0.12, 2.75], ["Zn", -2.77, -0.01, -2.76], ["Zn", 2.74, 2.81, -0.08], ["Zn", -2.76, 2.81, 0.07], ["Zn", -0.08, 2.82, 2.75], ["Zn", 0.06, 2.82, -2.76]], "+1": [["S", 1.39, -1.36, -1.39], ["S", -1.39, -1.36, 1.38], ["S", 1.37, 1.4, 1.37], ["S", -1.38, 1.4, -1.37], ["Zn", 2.74, -2.71, 0.03], ["Zn", 0.03, -2.71, 2.74], ["Zn", -0.03, -2.71, -2.74], ["Zn", -2.74, -2.71, -0.03], ["Zn", 2.73, 0.0, 2.73], ["Zn", -2.74, 0.06, 2.73], ["Zn", 2.73, 0.06, -2.74], ["Zn", -2.74, 0.0, -2.74], ["Zn", -0.04, 2.77, 2.73], ["Zn", 2.73, 2.77, -0.04], ["Zn", -2.73, 2.76, 0.03], ["Zn", 0.03, 2.76, -2.73]], "0": [["S", -1.38, 1.36, -1.39], ["S", 1.55, -1.54, -1.15], ["S", -1.15, -1.54, 1.55], ["S", 1.55, 1.16, 1.55], ["Zn", -2.58, -0.25, -2.58], ["Zn", -2.58, 2.58, 0.23], ["Zn", 0.23, 2.59, -2.58], ["Zn", -2.5, -2.88, 0.2], ["Zn", 0.2, -2.88, -2.51], ["Zn", -2.5, -0.19, 2.89], ["Zn", 2.89, -0.19, -2.5], ["Zn", 2.89, 2.52, 0.2], ["Zn", 0.2, 2.52, 2.9], ["Zn", 2.88, -2.87, 0.21], ["Zn", 0.21, -2.87, 2.88], ["Zn", 2.88, -0.19, 2.88]]}}}, "notes": {"on all the methods": ["Charges from +3 to −3 were calculated, in a supercell of 54 atoms whose images lie 11.4 Å apart. There, at one mean-value k-point, away from Γ, VASP relaxed 98 defect structures with PBEsol, and then, with r²SCAN, the best at each charge that the defect held. A relaxation stops, often at its first step in the second functional, once it is predicted to gain under 4 meV more in the first or 8 meV in the second (16 after its first step), and that gain is counted. One that runs out of steps may have up to 50 meV left. The size correction (after Kumagai and Oba) uses a static permittivity of 8.5. Of the structures in PBEsol, 48 began from random distortions, at charges of +3, +2, +1, 0, −1 and −2. Where PBEsol left other forms near the best there, the lowest few were relaxed in r²SCAN too. Last, five in PBEsol began from the best structure of a nearby charge. That stage, with its finds carried to nearby charges, lowered the first supercell's own state by 0.12 eV at −1, 0.09 eV at −2 and 0.12 eV at −3. Since the first supercell's size can decide between close structures, one more of them, at a charge of −1, was relaxed in r²SCAN in a larger one too. No clearly lower state came of that.", "Only the nearest neighbours are listed, so longer bonds may be left out.", "Every value leaves out spin–orbit coupling, which in r²SCAN narrows the host's gap by 0.02 eV (1%). It is strong in the 5d shell of Ta, so any level or spin that involves that shell is less sure.", "The host was relaxed with its symmetry kept. On a coarser k-mesh that both codes took, VASP's gap with the supercell's PAW files differs from our DFT code's in HSE06 by −0.023 eV (−0.7%), and in DD-RSH-CAM by −0.018 eV (−0.4%).", "DD-RSH-CAM's share of exact exchange comes from the electronic permittivity in r²SCAN, and wasn't made self-consistent. Fitted to the screening in the random-phase approximation on r²SCAN's bands, its inverse range is 1.30 Å⁻¹.", "The search can still miss a lower structure. In 91 settled defects of a random sample, twelve further random starting structures at each charge that they held lowered the least energy at some Fermi level by over 0.1 eV in 11, in r²SCAN's first supercell. The median of those falls was 0.4 eV (17% of the gap), and the largest 1.9 eV. Counting unstable charges too, 27 of 424 states fell by over 0.1 eV. This record's values include no such further random structures.", "At a charge of −1, −2 and −3, the stage with random starts replaced the search's earlier state, for a gain of under 0.5 eV. That earlier state may not have gone on to any larger supercell or hybrid, where it could be the lower. ", "To scale any error here, 0.1 eV is 3% of this crystal's gap in HSE06. The tests and other runs of ours that the methods' notes cite mostly used earlier builds of the programs."], "on r²SCAN": ["Aligned by the mean electrostatic potential, HSE06's valence-band top lies 0.45 eV below r²SCAN's, and its conduction-band bottom 0.22 eV above r²SCAN's, whose gap is 2.70 eV with the supercell's settings. Unless it is said below, a deep level stays put while those edges move, so its depth changes by that edge's shift.", "With r²SCAN, VASP also relaxed the states that are stable or nearly so in a larger supercell, of 128 atoms whose images lie 15.2 Å apart, and corrected them likewise. That changed their energies by +0.01 eV at +3, +0.04 eV at +2, +0.02 eV at +1, +0.03 eV at 0 and +0.08 eV at −1. The results include those changes, while the structures and the relaxation that follows a capture are the first cell's. Any other charge takes the change of the nearest one that was repeated. Counting from the valence-band top, the first cell alone gave (+3/+2) at 0.70 eV; (+2/+1) at 1.27 eV; (+1/0) at 2.97 eV; (0/−1) at 3.36 eV.", "No negative state was found to be stable in the gap (though the crossing (0/−1) lies only 0.04 eV inside the conduction band).", "At a charge of +3, it has 4 S at 2.30 Å, where Zn had 4 S at 2.33 Å. At a charge of +2, with one unpaired electron and 84% of the atoms' spin on one Ta, it has 4 S at 2.34 Å, where Zn had 4 S at 2.33 Å. At a charge of +1, with two unpaired electrons and 84% of the atoms' spin on one Ta, it has 4 S at 2.39 Å, where Zn had 4 S at 2.33 Å. At a charge of 0, with three unpaired electrons and 82% of the atoms' spin on one Ta, it has 4 S at 2.38 to 2.48 Å, where Zn had 4 S at 2.33 Å, and lies 0.3 Å off the site.", "At a charge of +2 the defect can capture an electron from the conduction-band bottom, which frees 2.14 eV. The atoms then move, by 1.6 amu^½ Å in mass-weighted distance, and give 0.34 eV to phonons, so the emission peaks at 1.80 eV. Of that relaxation, 0.11 eV is the correction for the cell's size, mostly for the ions' polarisation beyond it. The motion and its forces are only those within the cell. By the forces that set off that motion, the phonons' mean energy is 35 meV, and so the Huang–Rhys factor is 9.6. That makes the band 0.26 eV wide at half its height in the cold, and 0.33 eV at 300 K. The two states' parabolas cross 2.4 eV up, which is the classical barrier to capture without light. Any error in HSE06's gap passes into these energies. Stiff modes rule the phonons' mean energy, so the Huang–Rhys factor is a lower bound. This isn't the light of a transition within Ta's own d or f shells, which wasn't calculated. In our tests of an earlier version of this method in GaN, emission peaks were 0.15 to 0.9 eV too low, or 4 to 26% of its gap.", "Where Ta has a partly filled d or f shell, its levels are less sure, since r²SCAN misplaces such a shell.", "With the Fermi level less than 0.50 eV above the valence-band top its energy is below zero, so it would form until it had pushed the Fermi level back.", "The size correction reaches 2.1 eV in the first supercell, so the energy at a charge of +3 is less sure. HSE06 often makes so wide a gap too narrow, by a few tenths of an eV or, in the widest, by over 2 eV, so levels may lie further from one edge or both than is given, and one just inside the true gap may be missed. The edges' error also passes into the formation energies of charged states, and of those with a shallow or localised carrier.", "The chemical potentials rest on energies at 0 K in r²SCAN, by our DFT code, of the elements, the host and any competing phases, each relaxed within its symmetry and searched for lower magnetic states in small cells. Those phases were picked from lists of known and predicted crystals by earlier calculations and learned potentials' estimates, so one may have been missed. Unmeasured cells that seem to be only the host with a little of the guest weren't counted.", "The potentials depend on a compound of which our lists have no measured structure. If it isn't really so stable, the defect would usually cost less."], "on HSE06": ["Our DFT code then relaxed the perfect cell and ten of the defect's structures in HSE06, on the same lattice. The perfect cell's atoms hardly moved. The valence-band top is the perfect cell's highest level, moved by HSE06's step from its k-point to the true top, and the gap of 3.4 eV is HSE06's by our DFT code.", "At each structure's end our DFT code searched for a lower electronic state, with the net spin free. The atoms were held in that search, so it can miss a state that is lower only once they have moved. For the states that count it found none more than 0.03 eV lower.", "At a charge of −2 the defect was also relaxed from the structure and spin that it has in DD-RSH-CAM, which gave no clearly lower state that it holds tightly.", "With r²SCAN, VASP also relaxed the states that are stable or nearly so in a larger supercell, of 128 atoms whose images lie 15.2 Å apart, and corrected them likewise. That changed their energies by +0.01 eV at +3, +0.04 eV at +2, +0.02 eV at +1, +0.03 eV at 0 and +0.08 eV at −1. HSE06 wasn't run in that cell, and its energies at those charges are given the same changes. Any other charge takes the change of the nearest one that was repeated.", "As the Fermi level rises through the gap, the defect's charge goes from +3 to +2, then +1, then 0. (+3/+2) lies 0.67 eV above the valence-band top and 2.70 eV below the conduction-band bottom. (+2/+1) lies 1.22 eV above the valence-band top and 2.16 eV below the conduction-band bottom. (+1/0) lies 2.95 eV above the valence-band top and 0.43 eV below the conduction-band bottom. No negative state was found to be stable in the gap (though the crossing (0/−1) lies only 0.22 eV inside the conduction band).", "Counting from the valence-band top, the study from r²SCAN's energies, in the same gap, has (+3/+2) at 0.74 eV; (+2/+1) at 1.24 eV; (+1/0) at 2.98 eV.", "At a charge of +3, it has 4 S at 2.29 Å, where Zn had 4 S at 2.33 Å. At a charge of +2, with one unpaired electron and 72% of the atoms' spin on one Ta, it has 4 S at 2.34 Å, where Zn had 4 S at 2.33 Å. At a charge of +1, with two unpaired electrons and 72% of the atoms' spin on one Ta, it has 4 S at 2.39 Å, where Zn had 4 S at 2.33 Å. At a charge of 0, with three unpaired electrons and 67% of the atoms' spin on one Ta, it has 4 S at 2.36 to 2.46 Å, where Zn had 4 S at 2.33 Å, and lies 0.4 Å off the site.", "The defect's own relaxation in HSE06 gained 0.01 eV at +3, 0.00 eV at +2, 0.00 eV at +1, 0.02 eV at 0, 0.01 eV at −1, 0.03 eV at −2 and 0.04 eV at −3.", "At a charge of +2 the defect can capture an electron from the conduction-band bottom, which frees 2.16 eV. The atoms then move, by 1.6 amu^½ Å in mass-weighted distance, and give 0.35 eV to phonons, so the emission peaks at 1.81 eV. Of that relaxation, 0.12 eV is the correction for the cell's size, mostly for the ions' polarisation beyond it. The motion and its forces are only those within the cell. By the forces that set off that motion, the phonons' mean energy is 35 meV, and so the Huang–Rhys factor is 9.9. That makes the band 0.26 eV wide at half its height in the cold, and 0.34 eV at 300 K. The two states' parabolas cross 2.4 eV up, which is the classical barrier to capture without light. Any error in HSE06's gap passes into these energies. Stiff modes rule the phonons' mean energy, so the Huang–Rhys factor is a lower bound. This isn't the light of a transition within Ta's own d or f shells, which wasn't calculated. This hybrid's light, as it's calculated here, wasn't checked against measurement.", "Where Ta has a partly filled d or f shell, its levels are less sure, since its starting structures and spins come from semilocal functionals, and a hybrid too can misplace such a shell.", "HSE06 often makes so wide a gap too narrow, by a few tenths of an eV or, in the widest, by over 2 eV, so levels may lie further from one edge or both than is given, and one just inside the true gap may be missed."], "on DD-RSH-CAM": ["Our DFT code then relaxed the perfect cell and ten of the defect's structures in DD-RSH-CAM, on the same lattice. The perfect cell's atoms hardly moved. The valence-band top is the perfect cell's highest level, moved by DD-RSH-CAM's step from its k-point to the true top, and the gap of 4.1 eV is DD-RSH-CAM's by our DFT code. DD-RSH-CAM's share of exact exchange falls from 100% at short range to 18% at long range, which is the inverse of the crystal's electronic permittivity, and is half way between at 0.4 Å.", "At each structure's end our DFT code searched for a lower electronic state, with the net spin free. The atoms were held in that search, so it can miss a state that is lower only once they have moved. For the states that count it found none more than 0.03 eV lower.", "With r²SCAN, VASP also relaxed the states that are stable or nearly so in a larger supercell, of 128 atoms whose images lie 15.2 Å apart, and corrected them likewise. That changed their energies by +0.01 eV at +3, +0.04 eV at +2, +0.02 eV at +1, +0.03 eV at 0 and +0.08 eV at −1. DD-RSH-CAM wasn't run in that cell, and its energies at those charges are given the same changes. Any other charge takes the change of the nearest one that was repeated.", "As the Fermi level rises through the gap, the defect's charge goes from +3 to +2, then +1, then 0. (+3/+2) lies 0.96 eV above the valence-band top and 3.13 eV below the conduction-band bottom. (+2/+1) lies 1.57 eV above the valence-band top and 2.53 eV below the conduction-band bottom. (+1/0) lies 3.39 eV above the valence-band top and 0.71 eV below the conduction-band bottom. No negative state was found to be stable in the gap (though the crossing (0/−1) lies only 0.17 eV inside the conduction band).", "Counting from the valence-band top, the study from r²SCAN's energies, in HSE06's gap of 3.4 eV, has (+3/+2) at 0.74 eV; (+2/+1) at 1.24 eV; (+1/0) at 2.98 eV. That puts (+3/+2) 2.64 eV, (+2/+1) 2.14 eV and (+1/0) 0.39 eV below HSE06's conduction-band bottom.", "At a charge of +3, it has 4 S at 2.29 Å, where Zn had 4 S at 2.33 Å. At a charge of +2, with one unpaired electron and 74% of the atoms' spin on one Ta, it has 4 S at 2.34 Å, where Zn had 4 S at 2.33 Å. At a charge of +1, with two unpaired electrons and 72% of the atoms' spin on one Ta, it has 4 S at 2.37 Å, where Zn had 4 S at 2.33 Å. At a charge of 0, with three unpaired electrons and 68% of the atoms' spin on one Ta, it has 4 S at 2.36 to 2.46 Å, where Zn had 4 S at 2.33 Å, and lies 0.4 Å off the site.", "The defect's own relaxation in DD-RSH-CAM gained 0.02 eV at +3, 0.01 eV at +2, 0.00 eV at +1, 0.03 eV at 0, 0.05 eV at −1, 0.04 eV at −2 and 0.12 eV at −3.", "At a charge of +2 the defect can capture an electron from the conduction-band bottom, which frees 2.53 eV. The atoms then move, by 1.7 amu^½ Å in mass-weighted distance, and give 0.37 eV to phonons, so the emission peaks at 2.16 eV. Of that relaxation, 0.11 eV is the correction for the cell's size, mostly for the ions' polarisation beyond it. The motion and its forces are only those within the cell. By the forces that set off that motion, the phonons' mean energy is 37 meV, and so the Huang–Rhys factor is 9.9. That makes the band 0.28 eV wide at half its height in the cold, and 0.35 eV at 300 K. The two states' parabolas cross 3.2 eV up, which is the classical barrier to capture without light. Any error in DD-RSH-CAM's gap passes into these energies. Stiff modes rule the phonons' mean energy, so the Huang–Rhys factor is a lower bound. This isn't the light of a transition within Ta's own d or f shells, which wasn't calculated. This hybrid's light, as it's calculated here, wasn't checked against measurement.", "Where Ta has a partly filled d or f shell, its levels are less sure, since its starting structures and spins come from semilocal functionals, and a hybrid too can misplace such a shell."]}, "run_times": ["HSE06 single point, with a search for lower states, in our DFT code, 2 runs (54 atoms): 116 to 148 s each on 8 vCPUs (AMD EPYC).", "HSE06 relaxation, with a search for lower states, in our DFT code, 11 runs (54 atoms): 53 to 1,044 s each on 8 vCPUs (AMD EPYC, Intel Xeon).", "HSE06 band edges of the host in our DFT code (2 atoms): 4 s on 16 vCPUs (AMD EPYC).", "DD-RSH-CAM single point, with a search for lower states, in our DFT code, 2 runs (54 atoms): 165 to 209 s each on 8 vCPUs (AMD EPYC).", "DD-RSH-CAM relaxation, with a search for lower states, in our DFT code, 11 runs (54 atoms): 70 to 1,357 s each on 8 vCPUs (AMD EPYC, Intel Xeon).", "DD-RSH-CAM band edges of the host in our DFT code (2 atoms): 7 s on 16 vCPUs (AMD EPYC).", "HSE06 single point of a reference in our DFT code, 2 runs (1 to 2 atoms): 13 to 15 s each on 8 vCPUs (AMD EPYC).", "r²SCAN single point, with a search for lower states, in our DFT code, 5 runs (54 atoms): 31 to 119 s each on 8 vCPUs (AMD EPYC, Intel Xeon).", "r²SCAN single point of a reference in our DFT code, 2 runs (1 to 2 atoms): 3 to 5 s each on 8 vCPUs (AMD EPYC, Intel Xeon).", "G₀W₀ of the host in our DFT code (2 atoms): 7 s on 16 vCPUs (AMD EPYC).", "G₀W₀ of a doped supercell in our DFT code (54 atoms): 35 s on 16 vCPUs (AMD EPYC)."]}